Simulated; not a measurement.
{"formula": "RbInPaCl6", "space_group": "P-31c", "property": "effective masses", "method": {"name": "r²SCAN+rVV10 without spin–orbit coupling or phonons, as the bare bands' conductivity masses, averaged over each edge's carriers at 300 K", "program": "The DFT code and BoltzTraP2 26.3.1"}, "notes": ["A carrier's mass is the harmonic mean over directions.", "The distance to the next band is the least at one k-point, among the states within 0.1 eV of the edge.", "A density-of-states mass is that of one band with both spins which would hold as many carriers.", "The moments are held in their order, which a real crystal may have lost at 300 K. Another order, even of nearly the same energy, can halve or double a heavy mass.", "Values are capped at 50 mₑ. A heavier mass is only rough, and the interpolation's noise can make it far too light.", "In reality an actinide's 5f bands are much changed by spin–orbit coupling and by correlation, which are left out, so the figures for any edge that is made of them are only a rough guide.", "The remaining notes are on the crystal's structure and ground state.", "Few compounds of Pa have been made, so a missing competing phase is likelier than usual.", "A partly filled 5f shell has several states in r²SCAN, and a calculation can end in one that is up to 0.1 eV per atom above the lowest, with another gap and another ranking of the magnetic orders.", "r²SCAN puts the filled 5f levels of protactinium too high and the empty ones too low, so the real gap may be much wider than r²SCAN's, as it was by 1.5 to 2 eV in our tests of three dioxides.", "With spin–orbit coupling a gap in r²SCAN+rVV10 is usually too narrow, so it needn't be nearer the real one than the gap without.", "r²SCAN+rVV10 can choose the wrong magnetic order, or give one to a crystal that really has none."], "caution": "Some of these results are doubtful; see the notes after them.", "values": {"electron_mass_mₑ": 16, "electron_masses_by_direction_mₑ": {"in the ab plane": 17, "along c": 14}, "electron_density_of_states_mass_mₑ": 13, "effective_density_of_conduction_states_at_300_K_per_cm3": 1.2e+21, "conduction_bottom_at": "M", "distance_to_the_next_conduction_band_of_its_spin_eV": 0.0, "distance_to_the_conduction_bottom_of_the_other_spin_eV": 0.3, "hole_mass_mₑ": "over 50", "hole_masses_by_direction_mₑ": {"in the ab plane": "over 50", "along c": "over 50"}, "hole_density_of_states_mass_mₑ": 21, "effective_density_of_valence_states_at_300_K_per_cm3": 2.4e+21, "valence_top_at": "Γ", "distance_to_the_next_valence_band_of_its_spin_eV": 0.0, "distance_to_the_valence_top_of_the_other_spin_eV": 1.66}, "structure": {"cell": {"a": 7.936, "c": 11.269}, "sites": [["Rb", "2c", "1/3", "2/3", 0.25], ["In", "2b", 0, 0, 0], ["Pa", "2d", "2/3", "1/3", 0.25], ["Cl", "12i", 0.0595, 0.3865, 0.6184]], "relaxed_in": "r²SCAN+rVV10", "starting_structure": "a calculated one from the Alexandria database"}, "ground_state": {"method": "r²SCAN+rVV10", "program": "dft", "energy_above_hull_meV_per_atom": 41, "magnetic_order": "ferromagnetic", "kind_of_order_is_decided_in_this_method": false}, "notes_on_the_results": {"notes": ["Two bands of one spin meet at the conduction bottom, to within 5 meV.", "The valence band comes within 0.02 eV of its top at M too.", "Holes, whose edge lies at Γ: 3400 mₑ in the ab plane and 1200 along c, with a harmonic mean of 2200. Their band comes within 0.02 eV of that edge at M, where the gap counts as direct. Their density-of-states mass, that of one band with both spins which would hold as many carriers as all their valleys do, is 20.9 mₑ. At the edge's own wavevector, the next band of its spin lies 0.01 eV lower. Among the states within 0.1 eV of the edge, that vertical distance falls to zero. The other spin's edge lies about 1.66 eV lower.", "HSE06 puts the conduction bottom at Γ, so the electrons' masses may differ from these.", "The gap of these bands, 1.27 eV, is well under HSE06's, 3.27, so their edges may be other states than the real ones, or have other shapes.", "The remaining notes are on the crystal's structure and ground state.", "The ground state's moments on protactinium are the spins alone, without the orbital moments that spin–orbit coupling brings. The real moments on protactinium, and their order, may be quite different, or they may vanish.", "The magnetic order is undecided, since the lowest states are too close to rank with confidence. The spins lie 7.3 Å or more apart and hardly couple, so they would be paramagnetic at all but the lowest temperatures."], "on_the_method": {"known_error": "We have no test on magnets or on bands as narrow as its electrons' and holes', whose masses depend strongly on the functional, and whose real carriers often hop as small polarons."}}, "run_times": {"this_property": ["r²SCAN+rVV10 single point with band energies, 5 runs (18 atoms, 81 k-points, spin-polarised): from 25 s (bands at 16 k-points) to 1.8 min (bands at 320 k-points) on 16 vCPUs, summing to 4.7 min.", "BoltzTraP2, band interpolation and Boltzmann transport (18 atoms, 20 bands, 114 irreducible k-points): 4 s on 4 vCPUs (Intel Xeon).", "Together these used 76 vCPU-minutes."]}}